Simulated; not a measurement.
{"series": "Core levels of hexagonal La₂O₃(0001)", "what_changes": "how the surface is ended", "about": "These values are gathered from the members' own records, and the series may have further members that aren't given here. A pair of members is compared in the methods that have both. The methods disagree on it if two put it in opposite orders, each by more than any stated margin, and it's otherwise too close to tell if one is within that margin. Signs are counted likewise. A percentage is null where the mean size is within the margin. Agreement between methods doesn't show that they're right.", "quantities": [{"quantity": "shift from the substrate's own line, of a top atom of the substrate's anion, in eV", "methods_and_checks": ["Plane-wave PAW DFT in VASP 6.6.1, as the difference of total energies with and without a core hole, corrected on a surface for the hole's periodic images. Each functional takes the same structure, which r²SCAN+rVV10 in our DFT code relaxed, mostly from a learned potential's proposal. Each element's binding energies are tied to one measured line, so the functionals' agreement on their size shows little, and it's their changes between members that test them. The runs have a frozen core, and on our test molecules r²SCAN's 2p shifts of Al, Si, P and S were on average 6 to 7% larger than all-electron PySCF's, by up to 0.6 eV, and some metals' were off by as large a share or more. A small shift whose initial- and final-state parts nearly cancel can be off by a larger one. A member with unlike atoms of an element gives the sort that its note names. Unless the quantity names an element, that atom can be of another element from one member to the next, as the one that binds comes first. Outside metals each face has its own zero, its vacuum level, so a change of binding energy between faces includes that of their potentials, and spectra wouldn't show it as it stands. Members can differ in their site and coverage, and their own records have the known errors."], "members": [{"member": "bare hexagonal La₂O₃(0001)", "note": "1s of O bonded to 3 La; its own record has a doubt; its sort is unchecked against measurements. Its energy was slow to settle, as La₂O₃'s is without a hole too.", "r²SCAN": -0.03, "HSE06": -0.02, "PBEsol": -0.06}, {"member": "fluorinated hexagonal La₂O₃(0001), with 15.0 F per nm²", "note": "1s of O bonded to 4 La; its own record has a doubt; its sort is unchecked against measurements. Its energy was slow to settle, as La₂O₃'s is without a hole too.", "r²SCAN": 0.19, "HSE06": 0.19, "PBEsol": 0.21}, {"member": "hydroxylated hexagonal La₂O₃(0001), with 10.0 OH per nm²", "note": "1s of O bonded to H and 2 La; its own record has a doubt; its sort is unchecked against measurements. Its energy was slow to settle, as La₂O₃'s is without a hole too.", "r²SCAN": 2.09, "HSE06": 2.12, "PBEsol": 1.89}], "agreement": {"margin": 0.1, "all methods": {"on_each_member's_sign": {"agree": 2, "disagree": 0, "too_close_to_tell": 1}, "on_each_pair's_order": {"agree": 3, "disagree": 0}}, "HSE06 against r²SCAN": {"on_each_member's_sign": {"agree": 2, "disagree": 0, "too_close_to_tell": 1}, "on_each_pair's_order": {"agree": 3, "disagree": 0}, "mean_difference": 0.0133, "mean_absolute_difference_as_percent_of_the_mean_size": 1.7, "mean_absolute_difference_in_changes_between_members_as_percent_of_their_mean_size": 1.4}, "PBEsol against r²SCAN": {"on_each_member's_sign": {"agree": 2, "disagree": 0, "too_close_to_tell": 1}, "on_each_pair's_order": {"agree": 3, "disagree": 0}, "mean_difference": -0.07, "mean_absolute_difference_as_percent_of_the_mean_size": 10.8, "mean_absolute_difference_in_changes_between_members_as_percent_of_their_mean_size": 10.4}}}]}